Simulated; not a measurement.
{"formula": "BaCaZnP2", "space_group": "Cmc2_1", "property": "band gap under pressure", "method": {"name": "r²SCAN+rVV10, from cells of slightly less and more volume with the shape and atoms relaxed, at 0 K", "program": "dft", "known_error": "In our tests of r²SCAN on nine mostly stiff crystals without moments, the gap's dE/d ln V was on average 1.0 eV from the measured one and its dE/dP 7 meV per GPa, though a soft crystal's error per GPa can be many times that."}, "caution": "The crystal's structure or ground state is in some doubt; see the notes after the results.", "structure": {"cell": {"a": 4.205, "b": 16.826, "c": 6.932}, "sites": [["Ba", "4a", 0, 0.2021, 0], ["Ca", "4a", 0, 0.0251, 0.2988], ["Zn", "4a", 0, 0.4114, 0.1404], ["P", "4a", 0, 0.1563, 0.5543], ["P", "4a", 0, 0.446, 0.5078]], "relaxed_in": "r²SCAN+rVV10", "starting_structure": "a calculated one from the Open Quantum Materials Database"}, "values": {"gap_slope_with_pressure_meV_per_GPa": -38.7, "gap_slope_with_log_volume_eV": 2.04, "least_direct_gap_slope_with_log_volume_eV": 2.12, "hydrostatic_bulk_modulus_GPa": 52.6}, "ground_state": {"method": "r²SCAN+rVV10", "program": "dft", "energy_above_hull_meV_per_atom": 0, "band_gap_eV": 0.85, "magnetic_order": "none"}, "notes_on_the_results": {"notes": ["With 2% less and more volume (steps of 0.02 in ln V), and the shape and atoms relaxed, the pressure changes by +1.10 and −1.00 GPa, which is a bulk modulus of 52.6 GPa. Each 1% of volume changes a by 0.24%, b by 0.23% and c by 0.54%.", "The r²SCAN+rVV10 gap changes by −42 meV when squeezed and by +40 meV when stretched, so dE/d ln V is 2.04 eV and dE/dP is −38.7 meV per GPa.", "The least direct gap changes by −45 meV when squeezed and by +40 meV when stretched, so its dE/d ln V is 2.12 eV and its dE/dP is −40.4 meV per GPa.", "The remaining notes are on the crystal's structure and ground state.", "At its size, the gap in r²SCAN+rVV10 is typically 20 to 40% too narrow, by our tests, and can be under half the real one."]}, "run_times": {"this_property": ["r²SCAN+rVV10 relaxation in a fixed cell, 8 runs (10 atoms, 162 k-points): from 12 s (1 step) to 24 s (4 steps) on 16 vCPUs (AMD EPYC), summing to 2.2 min.", "r²SCAN+rVV10 single point with band energies, 2 runs (10 atoms, 135 k-points, bands at 50 k-points): 10 to 11 s each on 16 vCPUs (AMD EPYC).", "r²SCAN+rVV10 single point with band energies (10 atoms, 135 k-points, bands at 27 k-points): 21 s on 4 vCPUs (AMD EPYC).", "Together these used 42 vCPU-minutes."]}}